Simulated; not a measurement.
{"formula": "Y2Cu4AgGa3", "space_group": "P-4m2", "property": "orbital make-up of the electronic states", "method": {"name": "r²SCAN, with Löwdin's projections of the states", "program": "our DFT code", "known_error": "In our tests on 61 crystals, our DFT code and VASP agreed within 0.05 eV on a centre and 1 point on a share nine times in ten, but another choice of orbitals often changes a share by 10 to 60% of itself, and typically moves a centre by 0.1 eV, or by 0.3 for an early metal's d and 0.7 for a metal's p."}, "notes": ["Our DFT code projects the states on free atoms' orbitals, made orthogonal by Löwdin's method, and our own script averages over energy, so counts and shares are approximate.", "A shell's centre is the mean energy of the middle 80% of its filled states, over all its element's atoms, and its marks are the means around their 10% and 90% points. Its count includes its share of the bonds, so a formally empty shell has one too.", "Energies are from the Fermi level, and states are counted down to −12 eV, or −17 for Y 4d, Ga 4s and Ga 4p. A shell may have gaps between its marks, so its centre is a mean and needn't be a level. Weight in a distant band can pull a mark far out, and the centre too.", "Densities of states are of both spins, and are converged to about 5%, except beside narrow peaks and in dips. Those at the Fermi level are averaged over about 0.1 eV, so beside a steep edge they take in its tail.", "The rest of the states lies in shells that aren't named, such as most elements' outer s, or in no orbital, as between the atoms. Most metals' empty p shells aren't projected on, so their neighbours' counts and shares take in part of that weight.", "The d shell of Y is wide enough to take in part of the neighbours' states, so its weight in the filled states and at the Fermi level can be too high."], "structure": {"cell": {"a": 4.084, "c": 10.327}, "sites": [["Y", "2g", 0, 0.5, 0.2386], ["Cu", "1a", 0, 0, 0], ["Cu", "1b", 0.5, 0.5, 0], ["Cu", "2g", 0, 0.5, 0.6455], ["Ag", "1c", 0.5, 0.5, 0.5], ["Ga", "1d", 0, 0, 0.5], ["Ga", "2g", 0, 0.5, 0.8741]], "relaxed_in": "r²SCAN", "starting_structure": "a calculated one from the Alexandria database"}, "values": {"filled_shells": {"Y 4d": {"electrons_per_atom": 2.0, "centre_eV": -2.31, "lower_mark_eV": -6.6, "upper_mark_eV": -0.2}, "Cu 3d": {"electrons_per_atom": 9.7, "centre_eV": -3.27, "lower_mark_eV": -4.2, "upper_mark_eV": -2.5}, "Ag 4d": {"electrons_per_atom": 9.8, "centre_eV": -5.29, "lower_mark_eV": -5.8, "upper_mark_eV": -3.3}, "Ga 4s": {"electrons_per_atom": 1.3, "centre_eV": -6.69, "lower_mark_eV": -8.6, "upper_mark_eV": -1.9}, "Ga 4p": {"electrons_per_atom": 2.7, "centre_eV": -2.69, "lower_mark_eV": -5.7, "upper_mark_eV": -0.4}}, "states_at_the_fermi_level_per_eV_per_atom": 0.55, "mean_states_per_eV_per_atom_in_ranges_from_the_fermi_level": {"−1.5 to 0 eV": 0.5, "−0.3 to 0 eV": 0.51, "0 to 0.3 eV": 0.56, "0 to 1.5 eV": 0.4}, "shares_at_the_fermi_level_percent": {"Y 4d": 37, "Ga 4p": 36, "Cu 3d": 10, "Ga 4s": 2, "Ag 4d": 1, "the rest": 14}, "states_at_the_fermi_level_per_eV_per_atom_of_its_element": {"Y 4d": 1.0, "Cu 3d": 0.14, "Ag 4d": 0.08, "Ga 4s": 0.041, "Ga 4p": 0.66}}, "ground_state": {"method": "r²SCAN", "program": "our DFT code", "energy_above_hull_meV_per_atom": 56, "magnetic_order": "none"}, "notes_on_the_results": {"notes": ["Within 1.5 eV of the Fermi level the density of states, per eV and atom and averaged over about 0.1 eV, is highest (0.56) at +0.10 eV. It stays above half of that from −1.83 to +1.38 eV, which reaches beyond those 1.5 eV. Within 1.5 eV of the Fermi level it is lowest (0.24) at the upper end of that range."]}, "run_times": {"this_property": ["Our DFT code, r²SCAN single point with density of states (10 atoms, 324 k-points, 1,792-point k-mesh for the density of states): 38 s on 16 vCPUs (AMD EPYC)."]}}